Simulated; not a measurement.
{"material": "Zr on BAs(110)", "family": "semiconductors under one contact", "design": {"semiconductor": "BAs", "face": "(110)", "contact": "Zr"}, "name": "Zr on BAs(110)", "semiconductor": "BAs", "semiconductor_face": "(110)", "contact": "Zr", "contact_structure": "hcp", "contact_space_group": "P6_3/mmc", "spin": "none, so any magnetic order is left out", "terminating_element": null, "segregated_element": null, "method": "Periodic cells of alternating semiconductor and contact, each with two interfaces and its own orientation of the contact, which takes the strain. The learned potential PET-MAD chose each cell's endings and arrangement. Our DFT code then relaxed all but the semiconductor's middle in r²SCAN (PAW, 480 eV). A barrier joins r²SCAN's Fermi level to the bulk's HSE06 band edges through the electrostatic potential in that middle, with spin–orbit coupling in the valence edge. It and the interface energy are means of the cell's two interfaces. The interface energy is against the bulk semiconductor and the strained contact, whose strain energy is the learned potential's, at the chemical potentials given, which are in the middle of any range that is left free, and against the pure element for any added atoms. That with no reservoir has each cell at the potentials that favour it least, of those that the two crystals allow. A relaxation has settled once its forces are under 0.12 eV/Å and the next step promises under 0.03 eV, or once they are under 0.35 eV/Å and two steps have gained under 0.03 eV.", "check_against_measurements": {"summary": "The calculated electron barriers were compared with 84 published values, for cleanly laid metals and a few silicides on 16 semiconductors, and their difference between two semiconductors under one contact was 0.42 eV off (root mean square), or 0.38 eV without two partly finished cases. Diamond, SiC, GaN and ZnO were then set aside, as their barriers had been 0.6 to 1.2 eV off in separate checks of changing the contact, and on the other eleven it was 0.30 eV off, against 0.58 eV for predicting none, with barriers that were 0.16 eV too low on average, and nearly 0.4 eV on ZnS, ZnTe and CdTe. The difference between two contacts on one III–V crystal was worse than predicting none, and so was that between two nitrides or other such compounds on Si or Ge. On Ge, counting a later comparison, six of the seven contacts that were calculated under 0.35 eV measure 0.49 to 0.60. The ordered alloys, InAs, GaSb, AlSb, AlP, BP, BAs, BeTe, CdSe, the polar faces of CdS, compound contacts on any of these but Si and Ge, hole barriers, interface energies and the effect of changing the face are unchecked.", "properties": {"electron barrier": {"bar": "missed, with an error in a change of 0.42 eV, against a bar of 0.40 and 1.50 for predicting no change, once two partly finished cases are counted", "least_change_taken_as_resolved": "0.45 eV"}}, "failed": {"a barrier's change between two contacts on one III–V crystal": "an error in a change of 0.22 eV, against a bar of 0.40 and 0.17 for predicting no change", "a barrier's change between two nitrides or other such compounds on Si or Ge": "an error in a change of 0.36 eV, against a bar of 0.40 and 0.26 for predicting no change"}}, "notes": ["arsenic's chemical potential is against its layers as r²SCAN relaxed them, which lie much further apart than in grey arsenic", "every interface is clean and at 0 K; the search lets the outer 3 to 4 Å of each crystal mix, which for a reactive metal can take up most or all of the contact, as that may be only 11 Å thick", "the search is short and can miss the lowest arrangement, and the barriers have no image lowering or band bending", "the k-mesh is shifted to leave out the zone's centre, so states at a band's very edge aren't sampled; a negative barrier means that the Fermi level lies in the band, and its size is rough", "VASP supplied the band edges' small steps from the k-mesh to the true extrema, and the spin–orbit shift"], "caution": "Some of these results are doubtful; see the notes after them.", "electron_barrier_eV": 1.06, "hole_barrier_eV": 0.7, "hse06_band_gap_eV": 1.76, "interface_energy_J_per_m2": -1.27, "interface_energy_with_no_reservoir_J_per_m2": -1.21, "values_are": "means over the cells", "cells_without_a_result": 0, "barrier_standard_error_eV": 0.52, "barrier_standard_error_is": "from the difference between a cell's two interfaces", "chemical_potentials_against_the_elements_eV": {"B": -0.1, "As": -0.1, "Zr": 0.0}, "cells": [{"contact_face": "(0001)", "contact_strains_percent": [6.5, -4.6], "area_angstrom2": 64.8, "formula": "As51B46Zr43", "electron_barrier_eV": 1.06, "hole_barrier_eV": 0.7, "interface_energy_J_per_m2": -1.27, "rough_electron_barriers_at_the_semiconductors_upper_and_lower_faces_from_the_field_in_its_middle_eV": [1.58, 0.54], "k_mesh": [6, 2, 1], "largest_force_eV_per_angstrom": 0.114, "relaxation_settled": true, "thickest_mixed_layer_angstrom": 3.4, "contact_atoms": 43, "contact_atoms_over_3.6_angstrom_from_the_semiconductors": 16, "structure_from_the_learned_potential": {"lattice_angstrom": [[3.384, 4.786, 0.0], [-10.154, 4.786, 0.0], [4.088, -3.718, 36.258]], "species": ["Zr", "Zr", "Zr", "Zr", "Zr", "Zr", "Zr", "As", "As", "As", "Zr", "Zr", "Zr", "Zr", "Zr", "Zr", "Zr", "B", "B", "As", "As", "As", "B", "B", "As", "B", "As", "As", "B", "As", "As", "B", "B", "B", "As", "B", "As", "B", "As", "B", "As", "B", "As", "B", "As", "B", "As", "B", "As", "B", "As", "B", "As", "B", "As", "B", "As", "B", "As", "B", "As", "B", "As", "B", "As", "B", "As", "B", "As", "B", "As", "B", "As", "B", "As", "B", "As", "B", "As", "B", "As", "B", "As", "B", "As", "B", "As", "B", "As", "B", "B", "As", "As", "As", "As", "B", "B", "As", "As", "B", "B", "B", "B", "As", "As", "Zr", "As", "As", "As", "Zr", "Zr", "Zr", "Zr", "Zr", "Zr", "Zr", "B", "As", "B", "Zr", "Zr", "Zr", "Zr", "Zr", "Zr", "Zr", "Zr", "Zr", "Zr", "Zr", "Zr", "Zr", "Zr", "Zr", "Zr", "Zr", "Zr", "Zr", "Zr", "Zr"], "cartesian_positions_angstrom": [[-2.062, 4.717, -13.956], [-7.388, 5.237, -13.766], [0.361, 2.637, -13.69], [-4.512, 6.882, -13.55], [-2.402, 1.097, -13.723], [-6.703, 8.91, -13.616], [-4.85, 2.959, -12.976], [-5.643, 5.106, -11.768], [1.553, 3.933, -11.688], [-2.161, 3.13, -11.743], [-0.112, 1.208, -10.828], [-3.198, 5.782, -10.838], [-0.096, 5.695, -10.665], [-7.868, 3.963, -10.629], [-6.928, 7.029, -10.566], [-5.088, 3.622, -9.575], [-1.805, 3.425, -9.064], [-6.636, 9.319, -8.646], [-6.781, 4.897, -8.51], [-8.511, 6.016, -8.527], [-5.051, 6.256, -8.522], [-1.628, 0.871, -8.493], [0.007, 4.677, -8.436], [-3.436, 4.929, -8.427], [-1.672, 6.038, -8.394], [-1.691, 2.313, -6.807], [-6.741, 8.355, -6.807], [-6.775, 3.694, -6.764], [-8.445, 7.155, -6.757], [0.009, 3.521, -6.745], [-3.411, 3.596, -6.734], [-5.114, 2.46, -6.708], [-5.043, 7.233, -6.719], [-6.75, 4.827, -5.048], [-5.058, 6.004, -5.07], [-3.371, 4.812, -5.053], [-1.693, 5.99, -5.059], [0.004, -0.009, -5.101], [-8.461, 5.98, -5.066], [-0.021, 4.784, -5.075], [-1.701, 1.171, -5.079], [-5.077, 7.18, -3.384], [-6.769, 3.59, -3.384], [-1.692, 7.18, -3.384], [-3.384, 3.59, -3.384], [-8.461, 7.18, -3.384], [-6.769, 8.376, -3.384], [-1.692, 2.393, -3.384], [0.0, 3.59, -3.384], [-6.769, 4.786, -1.692], [-5.077, 5.983, -1.692], [-3.384, 4.786, -1.692], [-1.692, 5.983, -1.692], [-10.154, 4.786, -1.692], [-8.461, 5.983, -1.692], [0.0, 4.786, -1.692], [-1.692, 1.197, -1.692], [-5.077, 7.18, 0.0], [-6.769, 3.59, 0.0], [-5.077, 2.393, 0.0], [-3.384, 3.59, 0.0], [1.692, 2.393, 0.0], [-6.769, 8.376, 0.0], [-1.692, 2.393, 0.0], [0.0, 3.59, 0.0], [-6.769, 4.786, 1.692], [-5.077, 5.983, 1.692], [-3.384, 4.786, 1.692], [-1.692, 5.983, 1.692], [0.0, 0.0, 1.692], [-8.461, 5.983, 1.692], [0.0, 4.786, 1.692], [-1.692, 1.197, 1.692], [-5.077, 7.18, 3.384], [-6.769, 3.59, 3.384], [-5.077, 2.393, 3.384], [-3.384, 3.59, 3.384], [-8.461, 7.18, 3.384], [-6.769, 8.376, 3.384], [-1.692, 2.393, 3.384], [0.0, 3.59, 3.384], [-6.775, 4.778, 5.08], [-5.084, 5.98, 5.091], [-3.393, 4.786, 5.084], [-1.705, 5.993, 5.086], [0.015, -0.001, 5.091], [-8.454, 5.988, 5.056], [-0.009, 4.81, 5.061], [-1.687, 1.192, 5.057], [1.703, 2.434, 6.703], [-1.699, 2.391, 6.728], [-3.397, 3.566, 6.761], [-6.793, 3.568, 6.771], [-0.003, 3.596, 6.759], [-6.746, 8.37, 6.8], [-5.094, 2.387, 6.799], [-5.076, 7.152, 6.815], [-1.73, 1.157, 8.376], [-8.483, 6.089, 8.396], [-6.834, 4.806, 8.419], [0.006, 0.062, 8.45], [-3.322, 4.679, 8.478], [-0.009, 4.771, 8.478], [-1.669, 5.97, 8.491], [-5.102, 5.935, 8.529], [-0.224, 2.803, 9.924], [-2.981, 3.369, 10.127], [-6.988, 3.707, 10.141], [-6.891, 9.051, 10.479], [-6.948, 6.24, 10.852], [-3.38, 5.971, 10.714], [-5.06, 3.539, 11.922], [-5.086, 8.345, 12.413], [1.359, 4.449, 12.355], [-1.868, 3.721, 12.625], [0.508, 1.522, 12.684], [-5.088, 5.991, 12.301], [-0.545, 6.246, 13.262], [-3.943, 5.072, 13.11], [-6.327, 5.388, 14.198], [-3.182, 6.79, 14.469], [-1.489, 1.498, 15.015], [-3.839, 3.618, 15.047], [-5.678, 9.356, 15.366], [-0.764, 4.687, 15.486], [1.845, 2.905, 15.104], [-3.03, 5.224, 17.547], [0.059, 6.825, 17.663], [-5.448, 6.906, 16.978], [-6.074, 3.743, 17.233], [2.218, 4.454, 17.643], [-8.096, 5.97, 17.938], [-0.338, 2.686, 17.649], [-3.584, 3.514, 20.27], [-0.804, 4.819, 19.807], [-5.898, 5.448, 19.902], [-3.073, 6.978, 20.01], [1.603, 3.129, 20.353], [-5.646, 8.614, 19.878], [-1.032, 1.348, 20.319]]}, "structure_relaxed_in_r2scan": {"lattice_angstrom": [[3.384, 4.786, 0.0], [-10.154, 4.786, 0.0], [4.015, -3.341, 36.278]], "species": ["Zr", "Zr", "Zr", "Zr", "Zr", "Zr", "Zr", "As", "As", "As", "Zr", "Zr", "Zr", "Zr", "Zr", "Zr", "Zr", "B", "B", "As", "As", "As", "B", "B", "As", "B", "As", "As", "B", "As", "As", "B", "B", "B", "As", "B", "As", "B", "As", "B", "As", "B", "As", "B", "As", "B", "As", "B", "As", "B", "As", "B", "As", "B", "As", "B", "As", "B", "As", "B", "As", "B", "As", "B", "As", "B", "As", "B", "As", "B", "As", "B", "As", "B", "As", "B", "As", "B", "As", "B", "As", "B", "As", "B", "As", "B", "As", "B", "As", "B", "B", "As", "As", "As", "As", "B", "B", "As", "As", "B", "B", "B", "B", "As", "As", "Zr", "As", "As", "As", "Zr", "Zr", "Zr", "Zr", "Zr", "Zr", "Zr", "B", "As", "B", "Zr", "Zr", "Zr", "Zr", "Zr", "Zr", "Zr", "Zr", "Zr", "Zr", "Zr", "Zr", "Zr", "Zr", "Zr", "Zr", "Zr", "Zr", "Zr", "Zr", "Zr"], "cartesian_positions_angstrom": [[-1.99, 4.641, -13.981], [-7.311, 5.12, -13.826], [0.461, 2.575, -13.723], [-4.496, 6.788, -13.654], [-2.378, 1.103, -13.796], [-6.627, 8.94, -13.612], [-4.838, 2.943, -12.87], [-5.635, 5.164, -11.768], [1.55, 3.99, -11.739], [-2.091, 3.086, -11.795], [-0.082, 1.161, -10.792], [-3.149, 5.758, -10.87], [-0.118, 5.718, -10.66], [-7.834, 3.938, -10.695], [-6.948, 7.094, -10.595], [-5.077, 3.616, -9.644], [-1.829, 3.417, -9.124], [-6.622, 9.312, -8.671], [-6.784, 4.851, -8.514], [-8.483, 6.025, -8.525], [-5.067, 6.254, -8.545], [-1.635, 0.879, -8.472], [0.017, 4.642, -8.448], [-3.448, 4.926, -8.401], [-1.667, 6.036, -8.403], [-1.693, 2.297, -6.809], [-6.744, 8.35, -6.817], [-6.774, 3.677, -6.763], [-8.446, 7.138, -6.76], [0.008, 3.512, -6.751], [-3.423, 3.612, -6.756], [-5.11, 2.437, -6.714], [-5.041, 7.221, -6.729], [-6.759, 4.809, -5.052], [-5.062, 5.997, -5.073], [-3.371, 4.799, -5.055], [-1.693, 5.989, -5.061], [0.0, -0.011, -5.107], [-8.46, 5.98, -5.066], [-0.021, 4.771, -5.082], [-1.707, 1.175, -5.082], [-5.077, 7.18, -3.384], [-6.769, 3.59, -3.384], [-1.692, 7.18, -3.384], [-3.384, 3.59, -3.384], [-8.461, 7.18, -3.384], [-6.769, 8.376, -3.384], [-1.692, 2.393, -3.384], [0.0, 3.59, -3.384], [-6.769, 4.786, -1.692], [-5.077, 5.983, -1.692], [-3.384, 4.786, -1.692], [-1.692, 5.983, -1.692], [-10.154, 4.786, -1.692], [-8.461, 5.983, -1.692], [0.0, 4.786, -1.692], [-1.692, 1.197, -1.692], [-5.077, 7.18, 0.0], [-6.769, 3.59, 0.0], [-5.077, 2.393, 0.0], [-3.384, 3.59, 0.0], [1.692, 2.393, 0.0], [-6.769, 8.376, 0.0], [-1.692, 2.393, 0.0], [0.0, 3.59, 0.0], [-6.769, 4.786, 1.692], [-5.077, 5.983, 1.692], [-3.384, 4.786, 1.692], [-1.692, 5.983, 1.692], [0.0, 0.0, 1.692], [-8.461, 5.983, 1.692], [0.0, 4.786, 1.692], [-1.692, 1.197, 1.692], [-5.077, 7.18, 3.384], [-6.769, 3.59, 3.384], [-5.077, 2.393, 3.384], [-3.384, 3.59, 3.384], [-8.461, 7.18, 3.384], [-6.769, 8.376, 3.384], [-1.692, 2.393, 3.384], [0.0, 3.59, 3.384], [-6.773, 4.774, 5.076], [-5.08, 5.972, 5.079], [-3.384, 4.785, 5.083], [-1.701, 5.997, 5.092], [0.011, 0.009, 5.085], [-8.45, 5.99, 5.053], [-0.015, 4.8, 5.065], [-1.696, 1.192, 5.061], [1.706, 2.45, 6.681], [-1.694, 2.376, 6.733], [-3.381, 3.574, 6.771], [-6.786, 3.566, 6.768], [-0.006, 3.604, 6.758], [-6.742, 8.386, 6.796], [-5.078, 2.392, 6.809], [-5.078, 7.156, 6.773], [-1.742, 1.141, 8.4], [-8.47, 6.11, 8.364], [-6.836, 4.821, 8.395], [0.021, 0.081, 8.471], [-3.302, 4.729, 8.46], [-0.015, 4.718, 8.537], [-1.637, 6.002, 8.53], [-5.121, 5.956, 8.477], [-0.194, 2.706, 9.955], [-2.876, 3.502, 10.176], [-6.955, 3.758, 10.151], [-6.771, 9.105, 10.527], [-7.068, 6.307, 10.865], [-3.535, 6.065, 10.647], [-4.98, 3.563, 11.962], [-4.998, 8.269, 12.473], [1.424, 4.635, 12.278], [-1.801, 4.061, 12.637], [0.493, 1.671, 12.75], [-5.288, 5.97, 12.202], [-0.302, 6.449, 13.332], [-3.998, 5.435, 13.073], [-6.278, 5.439, 14.286], [-2.884, 6.92, 14.592], [-1.339, 1.78, 15.046], [-3.663, 3.905, 15.022], [-5.667, 9.534, 15.358], [-0.529, 4.827, 15.491], [1.947, 3.111, 14.976], [-2.803, 5.443, 17.546], [0.252, 7.05, 17.657], [-5.095, 7.072, 17.001], [-5.83, 3.976, 17.272], [2.343, 4.654, 17.636], [-7.807, 6.283, 17.738], [-0.162, 2.864, 17.705], [-3.417, 3.804, 20.297], [-0.648, 4.999, 19.815], [-5.732, 5.76, 19.924], [-2.922, 7.307, 19.998], [1.848, 3.322, 20.404], [-5.451, 8.914, 19.662], [-0.847, 1.548, 20.342]]}}], "notes_on_the_results": {"notes": ["in cell 1 the two interfaces together are rich in the semiconductor's anions, as the search could choose among a face's endings and add atoms; a real contact with fewer to draw on could have another barrier", "at hole barriers under 0.23 eV the Fermi level is inside r²SCAN's own valence band, whose holes may hold the barrier up", "in its cell the two crystals have mixed, so the interface isn't abrupt: the barrier there is that of the mixed layer found, and not of the contact's own crystal and face, and the interface energy includes the heat of that reaction, as far as this thin cell and short search let it go", "the search could add or remove atoms at the chemical potentials given, as if from a reservoir, and the interface energy includes what that gained; had the two crystals been their only source, with pure elements left over, the same cells would give −1.21 J/m², or less if those elements reacted in turn"]}, "run_times": ["structure search with the learned potential PET-MAD (140 atoms): 695 s on 16 vCPUs (AMD EPYC).", "r²SCAN relaxation in our DFT code (140 atoms): 340 s on 16 vCPUs (AMD EPYC).", "r²SCAN single point in our DFT code (140 atoms): 531 s on 16 vCPUs (AMD EPYC)."]}